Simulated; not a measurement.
{"formula": "MnAl(HPO4)2(OH)·6H2O", "space_group": "P-1", "property": "Bader charges", "method": {"name": "r²SCAN+U+rVV10 (U = 1.7 eV on Mn), with Bader's analysis of the density", "program": "our DFT code", "known_error": "In our tests on over 100 crystals, our DFT code's and VASP's mean charges of an element differed by 0.01 e in the median, and by about 0.3 e at most, in perchlorates, where our DFT code's match a calculation with all the electrons."}, "notes": ["Sites are numbered by element in the order of the structure's list, and are given only where an element's atoms differ by 0.05 e or more.", "A Bader charge is not an oxidation state: in a salt it's usually smaller, and in an alloy it also counts how the atoms share the space.", "Our own script averages the atoms' charges, and gives any maximum of the density on a bond between two like atoms of a non-metal or metalloid to those atoms.", "The remaining notes are on the crystal's structure and ground state.", "In our tests on oxides of divalent Mn or Ni, the gap in r²SCAN with a U was mostly too narrow, by up to 1.8 eV.", "r²SCAN+U+rVV10 can choose the wrong magnetic order, or give one to a crystal that really has none."], "caution": "The crystal's structure or ground state is in some doubt; see the notes after the results.", "structure": {"cell": {"a": 6.838, "b": 9.254, "c": 9.859, "alpha": 100.1, "beta": 107.42, "gamma": 97.49}, "sites": [["Mn", "2i", 0.1936, 0.7881, 0.4518], ["Al", "1a", 0, 0, 0], ["Al", "1d", 0.5, 0, 0], ["H", "2i", 0.01, 0.1581, 0.315], ["H", "2i", 0.0294, 0.4812, 0.3133], ["H", "2i", 0.0446, 0.4046, 0.1122], ["H", "2i", 0.1633, 0.532, 0.9091], ["H", "2i", 0.1835, 0.4944, 0.4728], ["H", "2i", 0.1755, 0.8074, 0.1843], ["H", "2i", 0.1956, 0.8116, 0.951], ["H", "2i", 0.218, 0.0886, 0.5721], ["H", "2i", 0.2193, 0.8199, 0.7285], ["H", "2i", 0.2772, 0.3484, 0.6303], ["H", "2i", 0.3475, 0.0916, 0.4628], ["H", "2i", 0.3768, 0.3927, 0.0337], ["H", "2i", 0.4157, 0.8287, 0.2402], ["H", "2i", 0.4172, 0.351, 0.5283], ["H", "2i", 0.4658, 0.4639, 0.2899], ["P", "2i", 0.2292, 0.2102, 0.8443], ["P", "2i", 0.3844, 0.2161, 0.2433], ["O", "2i", 0.0687, 0.158, 0.9131], ["O", "2i", 0.0916, 0.6099, 0.8758], ["O", "2i", 0.0933, 0.8067, 0.644], ["O", "2i", 0.1132, 0.5516, 0.4048], ["O", "2i", 0.1306, 0.2183, 0.686], ["O", "2i", 0.1655, 0.1214, 0.191], ["O", "2i", 0.2282, 0.9203, 0.9826], ["O", "2i", 0.276, 0.0268, 0.5087], ["O", "2i", 0.2911, 0.7839, 0.2583], ["O", "2i", 0.3276, 0.382, 0.9274], ["O", "2i", 0.361, 0.4154, 0.5923], ["O", "2i", 0.3576, 0.3785, 0.2147], ["O", "2i", 0.402, 0.1205, 0.8613], ["O", "2i", 0.4817, 0.8413, 0.8448], ["O", "2i", 0.4922, 0.233, 0.4069]], "relaxed_in": "r²SCAN+U+rVV10 (U = 1.7 eV on Mn)", "starting_structure": "a calculated one from the Open Quantum Materials Database"}, "values": {"mean_charges_e": {"Mn": 1.63, "Al": 2.62, "H": 0.64, "P": 3.88, "O": -1.44}, "charges_of_unlike_sites_e": {"H1": 0.64, "H2": 0.64, "H3": 0.61, "H4": 0.62, "H5": 0.64, "H6": 0.63, "H7": 0.63, "H8": 0.64, "H9": 0.63, "H10": 0.64, "H11": 0.63, "H12": 0.64, "H13": 0.63, "H14": 0.64, "H15": 0.67, "O1": -1.61, "O2": -1.21, "O3": -1.28, "O4": -1.29, "O5": -1.55, "O6": -1.61, "O7": -1.49, "O8": -1.28, "O9": -1.28, "O10": -1.44, "O11": -1.26, "O12": -1.48, "O13": -1.61, "O14": -1.61, "O15": -1.56}, "mean_basin_volumes_Å3": {"Mn": 10.1, "Al": 3.1, "H": 1.7, "P": 2.8, "O": 16.1}}, "ground_state": {"method": "r²SCAN+U+rVV10", "program": "our DFT code", "energy_above_hull_meV_per_atom": 5, "magnetic_order": "ferromagnetic", "kind_of_order_is_decided_in_this_method": false}, "notes_on_the_results": {"notes": ["The remaining notes are on the crystal's structure and ground state.", "The magnetic order is undecided, since the lowest states are too close to rank with confidence.", "The gap depends on the order: in r²SCAN+U+rVV10 and on the same k-points, another state, with opposed spins and no net moment, has a gap that is 0.10 eV wider."]}, "run_times": {"this_property": ["Our DFT code, r²SCAN+U+rVV10 single point with Bader charges (68 atoms, 72 k-points, spin-polarised): 2.2 min on 16 vCPUs (AMD EPYC)."]}}